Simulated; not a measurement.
{"formula": "Y6CrSb2", "space_group": "P-62m", "property": "magnetic ground state among collinear orders", "method": {"name": "r²SCAN+rVV10", "program": "dft", "known_error": "On metals of V to Ni other than oxides and halides in our tests, it told rightly whether a magnet has a net moment or is an antiferromagnet in 82 of 96, made strong magnets' net moments 14% too large on average, and gave moments to 13 of 22 that have no magnetic order. Its competing phases and elements may have used any of our builds. Put on one zero, their energies agreed within 0.13 meV per atom in nine of ten, but about one magnetic run in fifty ended in another state."}, "notes": ["The moments are spins alone, and a site's is that within a sphere whose radius is about 0.4 of its atom's shortest bond.", "A label such as Y1 counts that element's sites, in the structure's order.", "The values with spin–orbit coupling rest on a further run, with no atom moved and the spins started along c. All the others leave it out.", "The polarisation is averaged over about 0.1 eV.", "Moments that are too large can reverse the polarisation's sign, as they do in iron.", "r²SCAN puts the magnetic metals Cr, Fe and Co too low in energy beside many of their compounds, so one that has been made can seem unstable, most of all where that element is among its competing phases.", "In our tests, without rVV10, r²SCAN made most magnetic metals' net moments too large, a few by over half. A weak moment can be several times too large, and even a large one may not be real."], "caution": "Some of these results are doubtful; see the notes after them.", "structure": {"cell": {"a": 8.231, "c": 4.307}, "sites": [["Y", "3f", 0.408, 0, 0], ["Y", "3g", 0.7561, 0, 0.5], ["Cr", "1a", 0, 0, 0], ["Sb", "2d", "1/3", "2/3", 0.5]], "relaxed_in": "r²SCAN+rVV10", "starting_structure": "a calculated one from the Alexandria database"}, "values": {"magnetic_order": "ferrimagnetic", "kind_of_order_is_decided_in_this_method": true, "net_moment_μB_per_formula_unit": 0.76, "magnetisation_T": 0.035, "site_moments_μB": {"Y1": 0.4, "Y2": 0.27, "Cr": -3.6}, "spin_polarisation_at_fermi_level_percent": 61, "with_spin_orbit": {"sizes_of_spin_moments_μB": {"Y": {"from": 0.27, "to": 0.4}, "Cr": 3.6}, "net_spin_moment_μB_per_formula_unit": 0.77}, "without_it_on_the_same_k_points": {"sizes_of_spin_moments_μB": {"Y": {"from": 0.27, "to": 0.4}, "Cr": 3.6}, "net_spin_moment_μB_per_formula_unit": 0.77}, "list_of_orders": [{"order": "parallel spins on Cr", "energy_meV_per_magnetic_atom": 0}, {"order": "spins opposed in none of the Cr–Cr pairs at 4.31 Å and 1/3 at 8.23 Å", "energy_meV_per_magnetic_atom": 77}, {"order": "spins opposed in none of the Cr–Cr pairs at 4.31 Å and 2/3 at 8.23 Å", "energy_meV_per_magnetic_atom": 151}, {"order": "spins opposed in all of the Cr–Cr pairs at 4.31 Å and none at 8.23 Å", "energy_meV_per_magnetic_atom": 275}]}, "ground_state": {"method": "r²SCAN+rVV10", "program": "dft", "energy_above_hull_meV_per_atom": 7}, "notes_on_the_results": {"notes": ["By their coarse meshes of k-points, the list's energies can be several meV off.", "The sites' moments are largely cancelled by an opposed spin that is spread over the other atoms and between them.", "This is the lowest state found from six collinear starts. The list's distances and energies, per Cr, are from rougher runs with fewer k-points, on the structure relaxed from parallel spins. With the two compared states relaxed and with the full k-points, the best other state of short period whose large spins aren't parallel (spins opposed in none of the pairs at 4.31 Å and 2/3 at 8.23 Å) lies 151 meV per Cr higher. An order that turns over less often, as with two layers up and two down, or unevenly, as with one spin in four, lies closer to parallel spins, at +77 meV per Cr in the rougher runs, but isn't counted as the best other state. The list leaves out further states, from +368 up."]}}